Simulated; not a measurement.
{"step": "Zn(iPr-amd)* → Zn* + iPr-amd*", "abbreviations": {"iPr-amd": "N,N'-diisopropylacetamidinate, C8H17N2"}, "face": "Co(0001)", "about": "Part of a network of reactions for the thermal atomic layer deposition of Co on itself. The slab was cut from the crystal at rev-vdW-DF2's lattice (a = 2.478, c = 4.003 Å), and is 6.0 Å thick, with its lowest 50% of atoms held. It's a magnet in rev-vdW-DF2, with up to 1.7 μB on an atom, and the learned potentials that proposed its structures take no spin. In rev-vdW-DF2's tests of this slab with Cl, CO and an adatom, a finer k-mesh than the energies' moved an energy of adsorption by up to 0.02 eV (1.2%), a wider cell (where the site was the same) by 0.01 eV (0.7%), and more held layers by 0.02 eV (0.9%), where the percentages are of those energies' mean size. r²SCAN+rVV10 makes the clean slab a stronger magnet than rev-vdW-DF2 does (1.80 μB an atom against 1.67), and can stand apart on it: counted from CH₄ and H₂, it puts a C atom 0.67 eV higher, against at most 0.13 on the pure metals without spin.", "method": "Plane-wave PAW DFT in our DFT code. rev-vdW-DF2 made the structures and vibrations, from starts that learned potentials proposed, and r²SCAN+rVV10, optB88-vdW and RPBE are single points on those structures. optB88-vdW is close kin to rev-vdW-DF2, so their agreement shows little, and RPBE has no dispersion, so it binds large fragments too weakly. A star marks what is adsorbed. Each fragment is alone in its cell on a clean face, where a film that grows is crowded and rough. Energies are electronic, with no zero-point energy unless they say so. The slab is Co100, with its lowest 50 atoms held, in a cell of 1.33 nm² by 25 Å, with a dipole correction. Its k-mesh is 2×2 shifted for structures and 2×2 shifted for energies, which are extrapolated from a Gaussian smearing of 0.2 eV. Each energy had a search for lower electronic states. rev-vdW-DF2's also tested for a magnet, and the other methods have spin only where it found one. Wavenumbers are with the slab held still, so by the reduced mass the stretch of a bond to one of its atoms is too low, by up to about half where that atom is much the lighter. Reactants and products are each at their lowest found, and apart, from runs that aren't among those timed here. Atoms count as bonded within 1.22 times the sum of their covalent radii plus 0.1 Å, and hollows of different stacking aren't told apart.", "search": "The learned potential PET-MAD began 32 scans, and refined the lowest, which it also tried at 24 other places. Another learned potential climbed from 32 copies of the lowest tops. DFT tried 3 of the lowest paths, and a lower one may exist. Moves between sites and conformers are taken to be faster than the step. One calculator jumped between all these structures, which is the likely cause of any warning on its trajectory's energy.", "known_errors": ["Against 15 barriers of small molecules on Ru, Rh, Ir and NiAl, derived from measurements (three are those of functionals that match molecular beams, one of them RPBE), the mean absolute error was 0.41 eV (46% of the mean size) in rev-vdW-DF2, 0.50 (55%) in r²SCAN+rVV10, 0.35 (39%) in optB88-vdW and 0.16 (18%) in RPBE. On average rev-vdW-DF2 put the 7 from the gas 0.56 eV (77%) too low, the 5 splittings on the surface 0.29 eV (31%) too low and the 3 recombinations 0.28 eV (22%) too high. In rev-vdW-DF2, 29 differences between them of over 0.2 eV (0.87 on average) were 58% off, and 86% had the right sign. So rev-vdW-DF2 missed our pass mark (0.2 eV and 25%, with differences under 50% off and 85% right in sign). RPBE met it. Trends between faces are barely tested. No measured case had a halogen, a precursor or a large ligand, or was on Mo or a silicide.", "In all 26 whole reactions that were checked against tabulated enthalpies (of metal halides, carbonyls and RuO₄), all four methods put the way from the gaseous precursor to the film too far uphill, by a mean 1.6 to 1.9 eV a molecule (47% to 57% of the mean size). Their spread doesn't show this error, and how it's shared among the steps is unknown.", "A random 162 steps were searched again on PET-MAD alone, about three times as hard and from another seed. In rev-vdW-DF2 its top was over 0.1 eV lower (about 14% of a typical barrier) in 24, and that much higher in 11. Only 10 of the lower ones were converged saddles that lead to the products, and those were at most 0.5 eV lower.", "As a test of the program alone, VASP made r²SCAN+rVV10 single points on the same structures for 1099 steps of smaller fragments without spin. Its barriers differed from our DFT code's by a mean 0.004 eV (0.6% of their mean size), and by at most 0.03."], "outcome": "The top is a saddle that was converged on DFT's forces, with a negative curvature along its mode. DFT relaxations from its two sides gave the structures before and after it. Those could stop at 0.05 eV/Å, so either may be a shelf and no true minimum.", "top_above_the_reactants_eV": {"rev-vdW-DF2": 0.37, "r²SCAN+rVV10": 0.54, "optB88-vdW": 0.43, "RPBE": 0.84, "range": "0.47 eV, 86% of their mean size (0.17 eV without RPBE)"}, "reaction_energy_eV": {"rev-vdW-DF2": -0.22, "r²SCAN+rVV10": -0.08, "optB88-vdW": -0.21, "RPBE": -0.06, "range": "0.16 eV, 112% of their mean size (0.14 eV without RPBE)", "signs": "agree"}, "rates": {"about": "By transition-state theory, at kT/h over the highest in free energy of the top and the two sides, with no tunnelling, diffusion or count of equivalent paths. Where two fragments meet, a constant is per site, and is to be multiplied by both coverages. The adsorbate's atoms vibrate harmonically on a rigid slab, with imaginary modes and those under 50 cm⁻¹ raised to that, which understates the entropy of what is loosely bound.", "°C": [200, 300, 400], "forward": {"rev-vdW-DF2_zero_point_change_to_the_top_eV": -0.03, "rev-vdW-DF2_prefactor_over_the_top_at_300_°C_per_s": "6.6e+11", "log10_rate_constant_per_s": {"rev-vdW-DF2": [8.2, 8.8, 9.3], "r²SCAN+rVV10": [6.4, 7.3, 8.0], "optB88-vdW": [7.6, 8.4, 8.9], "RPBE": [3.2, 4.7, 5.8], "range": [5.0, 4.1, 3.5], "range_without_RPBE": [1.8, 1.5, 1.3]}}, "backward": {"rev-vdW-DF2_zero_point_change_to_the_top_eV": -0.03, "rev-vdW-DF2_prefactor_over_the_top_at_300_°C_per_s": "2.5e+11", "log10_rate_constant_per_s": {"rev-vdW-DF2": [5.4, 6.5, 7.2], "r²SCAN+rVV10": [5.1, 6.2, 7.0], "optB88-vdW": [5.0, 6.1, 6.9], "RPBE": [2.2, 3.8, 4.9], "range": [3.2, 2.7, 2.3], "range_without_RPBE": [0.4, 0.4, 0.3]}}}, "in_rev-vdW-DF2": {"apart": {"Zn(iPr-amd)*": "Zn to 3 Co; N to 2 Co", "Zn*": "Zn to 3 Co", "iPr-amd*": "N to 2 Co; H to 1 Co; N to 1 Co"}, "along_the_path": {"before": {"eV_against_the_top_on_the_structures_mesh": -0.06, "parting_Zn1–N18_Å": 2.12, "bonded": "Zn to 3 Co; C to 1 Co; N to 2 Co; N to 1 Co"}, "top": {"eV_against_the_top_on_the_structures_mesh": 0.0, "parting_Zn1–N18_Å": 2.48, "bonded": "Zn to 4 Co; C to 1 Co; N to 2 Co; N to 1 Co"}, "after": {"eV_against_the_top_on_the_structures_mesh": -0.4, "parting_Zn1–N18_Å": 4.3, "bonded": "Zn to 3 Co; C to 1 Co; N to 2 Co (×2)"}}, "at_the_top": {"bonds_to_the_slab_Å": {"Zn1–Co(s)": [2.37, 2.4, 2.83, 2.86], "C6–Co(s)": [2.09], "N7–Co(s)": [1.99, 2.01], "N18–Co(s)": [2.03]}, "own_bonds_Å": {"C2–C6": 1.51, "C6–N7": 1.43, "N7–C8": 1.51, "C8–C10": 1.53, "C8–C14": 1.52, "C6–N18": 1.38, "N18–C19": 1.5, "C19–C21": 1.53, "C19–C25": 1.53}, "bader_charge_e": -0.43, "bader_charges_e": {"Zn1": 0.28, "C2": 0.02, "C6": 0.65, "N7": -1.02, "C8": 0.31, "C10": 0.01, "C14": 0.01, "N18": -1.05, "C19": 0.31, "C21": 0.02, "C25": 0.01}, "work_function_eV": {"clean": 5.22, "with_it": 3.88}, "d_band_centre_of_the_bonded_atoms_when_clean_eV": -1.39, "moment_of_the_cell_μB": {"clean": 165.6, "with_it": 164.1}, "largest_move_of_a_slab_atom_Å": 0.25, "wavenumbers_cm-1": "37i 67 76 90 92 106 108 125 161 175 177 194 199 217 232 255 259 273 293 320 342 377 393 407 424 474 546 586 651 719 757 842 877 891 895 918 919 934 972 997 1081 1088 1100 1105 1125 1133 1168 1253 1255 1295 1333 1337 1338 1345 1355 1359 1367 1404 1408 1415 1423 1424 1429 1434 1438 1448 1461 2719 2819 2882 2883 2904 2910 2914 2973 2976 2980 2985 3008 3012 3015 3017 3031 3068", "structure_Å": "Zn1 0.00 0.00 1.96; C2 2.74 3.57 3.03; H3 2.51 3.38 4.09; H4 3.81 3.40 2.87; H5 2.54 4.62 2.81; C6 1.91 2.69 2.12; N7 0.66 3.22 1.66; C8 -0.31 3.79 2.67; H9 -1.23 3.96 2.07; C10 0.05 5.14 3.29; H11 -0.87 5.60 3.68; H12 0.77 5.05 4.12; H13 0.47 5.83 2.53; C14 -0.67 2.77 3.74; H15 0.20 2.51 4.36; H16 -1.08 1.85 3.30; H17 -1.44 3.18 4.41; N18 2.09 1.33 2.03; C19 3.01 0.54 2.89; H20 3.13 -0.41 2.32; C21 2.30 0.19 4.20; H22 1.33 -0.31 4.01; H23 2.91 -0.51 4.79; H24 2.11 1.09 4.81; C25 4.43 1.04 3.20; H26 5.05 0.17 3.46; H27 4.90 1.51 2.32; H28 4.46 1.75 4.04; Co(s) -1.28 0.02 -0.03; Co(s) 0.01 -2.09 0.05; Co(s) 1.32 0.03 -0.05; Co(s) -0.05 2.17 0.10; Co(s) 2.58 2.11 0.22; Co(s) 1.22 4.29 0.08"}}, "notes": ["Whatever has over nine atoms other than H is in a wider cell than the rest. Each energy is taken against its own cell's clean slab."], "doubts": ["Some of these results are doubtful; see the notes after them."], "notes_on_the_results": {"doubts": ["The top changes the cell's moment by -1.5 μB in rev-vdW-DF2, but by +0.7 in r²SCAN+rVV10, so their magnetic states may differ."]}, "run_times": ["a search for a fragment's poses with the learned potential PET-MAD (128 atoms): 988 s on 16 vCPUs (Intel Xeon).", "a search for a step's saddles with the learned potential PET-MAD (128 atoms): 1,042 s on 16 vCPUs (AMD EPYC).", "rev-vdW-DF2 search for a saddle and its ends in our DFT code, with the learned potential PET-MAD choosing the steps, 2 runs (128 atoms): 599 to 6,538 s each on 16 vCPUs (AMD EPYC, Intel Xeon).", "rev-vdW-DF2 relaxation of a slab in our DFT code (100 atoms): 225 s on 16 vCPUs (AMD EPYC).", "rev-vdW-DF2 single point on a slab in our DFT code, with a search for lower electronic states, 3 runs (100 to 128 atoms): 552 to 685 s each on 16 vCPUs (Intel Xeon).", "r²SCAN+rVV10 single point on a slab in our DFT code, with a search for lower electronic states, 2 runs (100 to 128 atoms): 747 to 836 s each on 16 vCPUs (AMD EPYC, Intel Xeon).", "optB88-vdW single point on a slab in our DFT code, with a search for lower electronic states, 2 runs (100 to 128 atoms): 289 to 758 s each on 16 vCPUs (AMD EPYC).", "RPBE single point on a slab in our DFT code, with a search for lower electronic states, 2 runs (100 to 128 atoms): 297 to 749 s each on 16 vCPUs (AMD EPYC, Intel Xeon).", "searches for saddles and their ends with a learned potential, and not DFT (128 atoms): 32 s on one shared H100.", "rev-vdW-DF2 force constants of an adsorbate by finite differences in our DFT code, 5 runs (128 atoms): 1,900 to 5,421 s each on 16 vCPUs (AMD EPYC, Intel Xeon)."]}